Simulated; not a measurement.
{"formula": "Mn2RhN", "space_group": "R3m", "property": "relaxed structure and formation energy", "method": {"name": "r²SCAN", "program": "dft", "known_error": "On magnetic metals in our tests, it missed measured formation enthalpies by 0.08 eV per atom and volumes by 2% on average. Its competing phases and elements may have used any of our builds. Put on one zero, their energies agreed within 0.13 meV per atom in nine of ten, but about one magnetic run in fifty ended in another state."}, "notes": ["A learned potential took the relaxation's first steps, and DFT finished it. No distortion of lower symmetry was looked for, except any that an order of spins or orbitals brings, so the crystal may be unstable against one.", "The hull is built from a list of measured and predicted phases of these elements, in the same method. Most of those were relaxed by a learned potential and then loosely by DFT, which in a few left the potential's cell as it was.", "In our tests the cohesive energies of 22 transition metals missed by 0.4 eV per atom on average, and a compound carries its elements' errors in proportion.", "The states at the Fermi level are averaged over about 0.1 eV.", "A label such as Mn1 counts that element's sites, in the structure's order.", "The formation energy is relative to antiferromagnetic δ-Mn (lower in r²SCAN than its usual form), fcc Rh and N₂ molecules.", "Our list of phases has no other structure of this formula, so none was compared.", "r²SCAN can give a metal moments that are too large, or that the real one lacks, and can choose the wrong order.", "r²SCAN's large moments on Mn made several metals' volumes over 5% too large in our tests."], "values": {"formation_energy_eV_per_atom": -0.445, "energy_above_hull_meV_per_atom": 59, "cohesive_energy_eV_per_atom": 4.62, "band_gap_eV": 0.0, "states_at_fermi_level_per_eV_per_atom": 0.48, "unenhanced_sommerfeld_coefficient_mJ_per_K2_per_mol_of_atoms": 1.12, "density_g_per_cm3": 8.18, "volume_Å3_per_atom": 11.51, "magnetic_order": "antiferromagnetic", "kind_of_order_is_decided_in_this_method": true, "net_moment_μB_per_formula_unit": 0.0, "dimensions_of_bonding": 3, "is_polar": true, "nearest_neighbours_Å": {"Mn–N": 2.03, "Mn–Rh": 2.64}, "neighbours": {"Mn1": "3 N at 2.03 Å, 3 Rh at 2.64 Å and 9 Mn (6 at 2.85 and 3 at 2.91 Å)", "Mn2": "3 N at 2.04 Å, 3 Rh at 2.65 Å and 9 Mn (6 at 2.85 and 3 at 2.91 Å)", "Rh": "6 Mn (3 at 2.64 and 3 at 2.65 Å) and 6 Rh at 2.85 Å [anticuboctahedron]", "N": "6 Mn (3 at 2.03 and 3 at 2.04 Å) [NMn₆ octahedron]"}, "lowest_mixture_of_other_formulas": [{"formula": "MnN", "space_group": "Fm-3m", "share_of_atoms": 0.5, "formation_energy_eV_per_atom": -0.587, "structure_is_from": "the Materials Project"}, {"formula": "MnRh", "space_group": "Pm-3m", "share_of_atoms": 0.5, "formation_energy_eV_per_atom": -0.42, "structure_is_from": "the Materials Project"}], "energy_above_that_mixture_meV_per_atom": 59}, "structure": {"cell": {"a": 2.853, "c": 19.599}, "sites": [["Mn", "3a", 0, 0, 0], ["Mn", "3a", 0, 0, 0.2112], ["Rh", "3a", 0, 0, 0.4385], ["N", "3a", 0, 0, 0.606]], "relaxed_in": "r²SCAN", "before_relaxation": {"source": "a calculated one from the Alexandria database", "space_group": "R3m", "cell": {"a": 2.804, "c": 19.404}, "sites": [["Mn", "3a", 0, 0, 0], ["Mn", "3a", 0, 0, 0.218], ["Rh", "3a", 0, 0, 0.4411], ["N", "3a", 0, 0, 0.607]]}}, "notes_on_the_results": {"notes": ["Through its 3 N, each Mn shares edges with 3 Mn, and corners with 9 Mn (Mn–N–Mn 89 to 180°). That count leaves out Rh.", "In its magnetic order, a distortion strains the crystal by up to 0.8% and shifts atoms by up to 0.04 Å, which is averaged out in the structure that is given. Before that averaging, Mn2 has 3 N (1 at 2.00 and 2 at 2.06 Å)."]}, "run_times": {"relaxation_and_ground_state": ["The learned potential PET-OMat, first guess at the structure, which DFT may not use (4 atoms): 10 s on 4 vCPUs (AMD EPYC).", "r²SCAN single point, 25 runs: from 5 s (4 atoms, 784 k-points, light settings) to 34 s (8 atoms, 392 k-points, spin-polarised, light settings) on 4 vCPUs (Intel Xeon), summing to 6.9 min.", "r²SCAN single point, 7 runs (spin-polarised): from 9 s (8 atoms, 392 k-points, light settings) to 31 s (16 atoms, 200 k-points, light settings) on 16 vCPUs, summing to 2.4 min.", "r²SCAN relaxation, 4 runs (4 atoms, 1,024 k-points, spin-polarised): from 37 s (11 steps) to 83 s (8 steps) on 4 vCPUs (Intel Xeon), summing to 3.6 min.", "r²SCAN relaxation, 6 runs (spin-polarised): from 21 s (8 atoms, 440 k-points, 7 steps) to 55 s (16 atoms, 224 k-points, 7 steps) on 16 vCPUs (Intel Xeon), summing to 4.0 min.", "r²SCAN single point with band energies (8 atoms, 968 k-points, bands at 628 k-points, spin-polarised): 55 s on 16 vCPUs (Intel Xeon).", "Together these used 2.7 vCPU-hours."]}}